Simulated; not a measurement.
{"formula": "C13H11N3O2", "space_group": "Cc", "property": "refractive index and optical absorption", "method": {"name": "r²SCAN+rVV10 by independent particles, moved to HSE06's gap, without excitons, local fields, phonons or spin–orbit coupling", "program": "dft", "known_error": "In our tests on three crystals of molecules or rare-gas atoms the refractive index was 6 to 9% too high, partly because their relaxed cells are denser than the measured ones."}, "notes": ["Local fields, which are strong in a molecule or a molecular ion, would lower the index most along its bonds, and can halve the birefringence, though they hardly changed a carbonate's.", "The onsets rest on HSE06's gap, which is too narrow in such crystals, and leave out excitons, which lower a real edge and so take back much of that error, or reverse it. In our two tests, that gap lay 0.3 and 0.4 eV above the measured edge of absorption."], "caution": "Some of these results are doubtful; see the notes after them.", "structure": {"cell": {"a": 6.039, "b": 23.123, "c": 7.869, "beta": 97.03}, "sites": [["C", "4a", 0, -0.0004, 0], ["C", "4a", 0.016, 0.2136, 0.9729], ["C", "4a", 0.0653, 0.1195, 0.5469], ["C", "4a", 0.1016, 0.3106, 0.8614], ["C", "4a", 0.0775, 0.1572, 1.0136], ["C", "4a", 0.171, 0.027, 0.4307], ["C", "4a", 0.1611, 0.2506, 0.8981], ["C", "4a", 0.2079, 0.0869, 0.4549], ["C", "4a", 0.2833, 0.1361, 0.978], ["C", "4a", 0.3601, 0.4669, 0.0918], ["C", "4a", 0.3684, 0.2293, 0.8644], ["C", "4a", 0.3926, 0.4074, 0.1138], ["C", "4a", 0.4278, 0.1723, 0.9038], ["H", "4a", -0.0358, 0.1295, 0.0735], ["H", "4a", 0.0874, 0.3443, 0.3763], ["H", "4a", 0.0953, 0.1652, 0.5666], ["H", "4a", 0.2107, 0.3367, 0.7907], ["H", "4a", 0.281, 0.0024, 0.3589], ["H", "4a", 0.2819, 0.383, 0.1847], ["H", "4a", 0.3323, 0.0918, 1.0076], ["H", "4a", 0.3561, 0.2697, 0.4992], ["H", "4a", 0.4815, 0.087, 0.3196], ["H", "4a", 0.4831, 0.2576, 0.8081], ["H", "4a", 0.4698, 0.4547, 0.4828], ["O", "4a", 0.0682, 0.4648, 0.2518], ["O", "4a", 0.1707, 0.4518, 0.6604], ["N", "4a", 0.1898, 0.4946, 0.1709], ["N", "4a", 0.3834, 0.1117, 0.3892], ["N", "4a", 0.4285, 0.1678, 0.4184]], "relaxed_in": "r²SCAN+rVV10", "starting_structure": "a measured one from the Crystallography Open Database"}, "values": {"refractive_index_at_long_wavelengths": 2.12, "electronic_permittivity": 4.51, "refractive_index_at_589_nm": 2.96, "refractive_index_at_589_nm_by_polarisation": {"at 28° from c": 1.58, "along b": 3.15, "at 21° from a": 3.72}, "birefringence_at_long_wavelengths": 0.899, "birefringence_at_589_nm": 2.14, "abbe_number": null, "onset_of_direct_absorption_at_1_per_μm_eV": 2.19, "onset_above_band_gap_eV": 0.0, "onset_of_direct_absorption_at_10_per_μm_eV": 2.27, "direct_absorption_at_589_nm_per_μm": 0, "efficiency_of_an_ideal_solar_cell_0.5_μm_thick_by_direct_absorption_percent": 16.1}, "ground_state": {"method": "r²SCAN+rVV10", "program": "dft", "energy_above_hull_meV_per_atom": 339, "magnetic_order": "none"}, "notes_on_the_results": {"notes": ["Every transition is moved up by 0.57 eV, which makes the least direct gap 2.19 eV, as in HSE06. That is also its band gap.", "The transition across r²SCAN+rVV10's least direct gap, at Γ, is weak: its Kane energy 2|p|²/m is 0.41 eV, as a mean over polarisations. The first transition at that point whose mean Kane energy is 1 eV or more lies 0.11 eV higher. But absorption is strong just above that gap, so the transition across the least direct gap doesn't describe the edge.", "Some polarisation reaches 1 per μm at 2.19 eV, but from 3.09 to 3.26 eV none does, and only at 3.64 eV do they all. The first polarisation lies along b and the last along c, 90° apart. In between, the strongest absorption falls back to 0.00 per μm, at 3.09 eV.", "Up to 9 eV, the mean ε₂, smoothed by 0.1 eV, has 5 peaks, of which the lowest in energy and the most prominent are 11 at 2.4 eV, 3.1 at 3.7 eV, 3.5 at 5.0 eV and 3.3 at 6.1 eV.", "The mean index doesn't rise from 656 nm to 486, where it is 2.57 and 2.56, so it has no Abbe number.", "Sunlight (AM1.5G) offers 10.8 mA/cm² above the band gap of 2.19 eV, of which a film 500 nm thick on a mirror, with no reflection at its front, absorbs 9.3. With only the radiative loss of a perfect absorber with that gap, a film's efficiency would be 16.1%.", "A weaker band lies below the main absorption, and the onset at 1 per μm may be either's.", "The remaining notes are on the crystal's structure and ground state.", "The crystal's relaxation moved far from the starting structure.", "Its volume ends 9% smaller and its cell's c ends 8% shorter than in the measured structure from which it began. The calculation leaves out thermal and zero-point expansion.", "In our tests on crystals of molecules, so narrow a gap in r²SCAN+rVV10 was typically 25 to 40% narrower than HSE06's, which may itself be too narrow."]}, "run_times": {"this_property": ["HSE06 single point with band energies (58 atoms, 36 k-points, bands at 3 k-points): 59 s on 32 vCPUs (Intel Xeon).", "r²SCAN+rVV10 single point with independent-particle optics (58 atoms, 36 k-points, 226 bands, k·p interpolation between the k-points): 48 s on 16 vCPUs (Intel Xeon).", "r²SCAN+rVV10 single point with independent-particle optics (58 atoms, 36 k-points, 1 k-point for the optics, 75 empty bands): 64 s on 16 vCPUs (Intel Xeon).", "Together these used 61 vCPU-minutes."]}}